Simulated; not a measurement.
{"step": "the O vacancy + H₂ → 2 H on its cations", "site": "a vacancy of O", "place": "1.8 Å into the orthorhombic Hf₀.₅Zr₀.₅O₂ from interface 2, orthorhombic Hf₀.₅Zr₀.₅O₂(100) over amorphous SiO₂", "stack": "orthorhombic Hf₀.₅Zr₀.₅O₂(100) on amorphous SiO₂", "series": ["the reactions of one O vacancy (at O122, a vacancy of O) in a stack of orthorhombic Hf₀.₅Zr₀.₅O₂(100) on amorphous SiO₂, by the reagent"], "model": "The clean cell has 261 atoms and is 11.3 × 11.3 Å in the plane. It repeats 13 Å of orthorhombic Hf₀.₅Zr₀.₅O₂ and 13 Å of amorphous SiO₂, with no vacuum. The periodic stack has 13 Å of orthorhombic Hf₀.₅Zr₀.₅O₂(100), at its own lattice, and 13 Å of amorphous SiO₂, with two abrupt interfaces and no hydrogen. The crystal's longest axis is normal to the interfaces, so it is polarised along them, and not across them. The glass was melted and quenched between the crystal's faces, with springs to keep the crystal whole, on the learned potential NEP89, and then annealed on the learned potential PET-MAD, while a restraint kept the layers from polarising along the normal. This one was chosen from 8 that r²SCAN relaxed, by their energies, gaps, built-in fields and odd coordinations. It was made with Hf, of which Zr then replaced half, in an ordered pattern. r²SCAN aged it by keeping whichever of 252 local disturbances lowered it, and relaxed its atoms and its period. It is one model of many possible local structures.", "method": "Plane-wave PAW DFT in our DFT code, with waves that fade out about a cutoff of 510 eV and end at 561, the one k-point (¼, ¼, ¼) and 0.01 eV of Gaussian smearing. A model of springs sketched routes for this step, with its possible partners and the sides from which they meet. PET-MAD and another learned potential followed those, and proposed 2 routes. The meta-GGA r²SCAN took a single point at each one's top, and relaxed the ends of each, with all atoms free in a fixed lattice. It ran a climbing-image nudged elastic band of five inner images on 2 of them, and the one with about the lowest top is given, with a preference for the named bonds and for low ends. The screened hybrid HSE06 then relaxed that route's ends and band again. The values in the double range-separated hybrid HISS are single points on HSE06's structures. The values in r²SCAN+rVV10 and the GGA RPBE are single points on r²SCAN's structures. The periodic images of each stage's fitted dipole are removed by this study's own model of layered dielectrics. Every functional's start, top and end were solved with a search for lower electronic states. This is one step at one site of one model, and another mechanism can be lower. The energies have no vibrations, tunnelling or temperature.", "known_errors": "Against 10 measured activation energies of H₂'s reaction with dangling bonds and of the H's loss, with zero-point terms, HSE06 was 0.35 eV off on average (16% of their size). That missed our marks, but beat predicting no change between like cases. The others' mean misses were: HISS 0.36 eV (17%), r²SCAN 0.39 eV (18%). At the Si and Ge of a channel, its barriers counted from H₂ in the gas were on average 0.33 eV too low (21%), and its energies to free an H atom 0.48 eV too high (18%). Some of the measured barriers count from H₂ dissolved in the oxide, which could move that first error by 0.1 eV (6%) either way. Those are all in Si, SiGe, SiC or SiO₂, and no other material's, passivant's or step's energy was checked. In 162 cases drawn at random, a wider search from another seed found a top over 0.1 eV lower in r²SCAN for 11, by up to 1.05 eV (65% of its barrier). In 124 cases, VASP's r²SCAN barrier on the same structures differed by 0.01 eV on average (0.9%). A site alone was relaxed once from the clean stack's structure, with no search for lower forms. ", "notes": ["In HSE06 and r²SCAN the start reacted as it relaxed, so it was relaxed again with Zr4–H262, Hf8–H262 and Zr13–H263 held apart, at about a learned potential's distance. It is no minimum, and energies that count from it depend on that distance.", "In HSE06 and r²SCAN the start's H₂ is stretched, so it is bound to the site and not free.", "In HSE06 and r²SCAN the program warned that the band's barrier is doubtful.", "In HSE06 an atom over 5 Å away moves by over 0.4 Å between the ends, so the energies may include a change in the stack itself.", "In HSE06 and r²SCAN no point of the path is higher than its start, which stands for the top.", "In r²SCAN another route's end, with the products placed otherwise, lies 0.27 eV under this one's, so the barrier from there is that much higher.", "The two paths differ in whether Zr4–O136, Zr4–O143, Hf9–O91, Zr4–O91, Zr5–O95, Hf10–O114, Zr13–H262 and Hf8–H262 change, so some of the functionals' spread may come from that.", "HSE06's end relaxed to another structure than r²SCAN's, with an atom over 0.7 Å away, so their reaction energies and the barriers from there can't be compared."], "conventions": "The reaction energy is the end's less the start's. Each is this route's own local minimum, with the reactants or the products side by side, and their lowest form can lie well under it. Atoms keep their numbers in the clean stack, but for added ones and the site's own H, which follow those, and z runs across the layers. Each near atom is given in one periodic image, so a bond may cross the cell's edge. An IAO charge is an atom's charge in our DFT code's intrinsic atomic orbitals.", "bonds_in_HSE06": {"broken": ["Zr4–O136", "Zr4–O143", "Hf9–O91", "H262–H263"], "formed": ["Zr4–O91", "Zr5–O95", "Hf10–O114", "Zr13–H262", "Zr13–H263"]}, "barrier_eV": {"HSE06": 0.0, "HISS": 0.0, "RPBE": 0.0}, "reverse_barrier_eV": {"HSE06": 2.28, "HISS": 2.42, "RPBE": 1.82}, "reaction_energy_eV": {"HSE06": -2.28, "HISS": -2.42, "RPBE": -1.82}, "agreement_of_the_functionals": "The hybrids' path and the others' join different structures, so their values can't be compared.", "paths": {"HSE06": {"distance_along_it_angstrom": [0.0, 0.86, 1.73, 2.68, 3.64, 4.6, 5.44], "uncorrected_energy_eV": [0.0, -0.73, -1.82, -1.96, -2.05, -2.23, -2.28], "lengths_angstrom": {"Zr4–O91": [3.39, 3.45, 3.48, 3.16, 2.52, 2.23, 2.21], "Zr4–O136": [2.48, 2.41, 2.37, 2.77, 3.32, 3.66, 3.81], "Zr4–O143": [2.28, 2.28, 2.27, 2.29, 2.54, 2.99, 3.08], "Zr4–H262": [2.22, 1.85, 1.95, 1.99, 2.02, 2.05, 2.02], "Zr5–O95": [3.14, 3.14, 3.13, 3.08, 2.98, 2.62, 2.4], "Hf8–H262": [2.58, 2.37, 2.0, 2.03, 2.14, 2.31, 2.55], "Hf9–O91": [2.45, 2.45, 2.45, 2.64, 2.94, 3.12, 3.14], "Hf10–O114": [2.96, 2.99, 2.98, 2.86, 2.66, 2.49, 2.45], "Zr13–H262": [3.57, 3.53, 3.44, 3.04, 2.77, 2.53, 2.36], "Zr13–H263": [2.76, 2.2, 2.06, 2.17, 2.28, 2.33, 2.32], "H262–H263": [0.82, 1.39, 1.87, 1.89, 1.89, 1.9, 1.9]}}}, "electrons_in_HSE06": {"gap of orthorhombic Hf₀.₅Zr₀.₅O₂, eV": 5.57, "start": {"iao_charges": {"H262": 0.1, "H263": -0.07, "Zr4": 1.38, "Hf8": 1.29, "Zr13": 1.41}, "localised orbitals over the valence edge of orthorhombic Hf₀.₅Zr₀.₅O₂": [{"eV": 3.42, "spin": "both", "filling": 1.0, "largest_shares": {"H263": 0.18, "Zr4": 0.17, "Zr13": 0.14, "Hf8": 0.11}}]}, "top": {"iao_charges": {"H262": 0.1, "H263": -0.07, "Zr4": 1.38, "Hf8": 1.29, "Zr13": 1.41}, "localised orbitals over the valence edge of orthorhombic Hf₀.₅Zr₀.₅O₂": [{"eV": 3.42, "spin": "both", "filling": 1.0, "largest_shares": {"H263": 0.18, "Zr4": 0.17, "Zr13": 0.14, "Hf8": 0.11}}]}, "end": {"iao_charges": {"H262": -0.26, "H263": -0.28, "Zr4": 1.48, "Hf8": 1.49, "Zr13": 1.51}, "localised orbitals over the valence edge of orthorhombic Hf₀.₅Zr₀.₅O₂": [{"eV": 1.05, "spin": "both", "filling": 1.0, "largest_shares": {"H262": 0.35, "H263": 0.16, "Zr4": 0.06, "O208": 0.06}}]}}, "ends_in_HSE06": {"start": [{"atom": "H262", "bonds_angstrom": {"H263": 0.824}}, {"atom": "H263", "bonds_angstrom": {"H262": 0.824, "Zr4": 2.074, "Hf8": 2.229}, "bond_angles_degrees": [89.0, 104.1, 106.3]}, {"atom": "Zr4", "bonds_angstrom": {"O208": 2.049, "H263": 2.074, "O200": 2.253, "O109": 2.28, "O143": 2.281, "O248": 2.374, "O136": 2.479, "O113": 2.539}}, {"atom": "Hf8", "bonds_angstrom": {"O136": 2.002, "O110": 2.093, "O93": 2.117, "O111": 2.132, "H263": 2.229, "O227": 2.262, "O261": 2.328}}, {"atom": "Zr13", "bonds_angstrom": {"O87": 1.998, "O91": 2.031, "O110": 2.129, "O72": 2.13, "O112": 2.247, "O64": 2.544}}], "end": [{"atom": "H262", "bonds_angstrom": {"Zr4": 2.015, "Zr13": 2.364}, "bond_angles_degrees": [95.8]}, {"atom": "H263", "bonds_angstrom": {"Hf8": 2.039, "Zr4": 2.057, "Zr13": 2.32}, "bond_angles_degrees": [96.0, 106.0, 123.2]}, {"atom": "Zr4", "bonds_angstrom": {"H262": 2.015, "O208": 2.042, "H263": 2.057, "O248": 2.204, "O91": 2.207, "O113": 2.238, "O200": 2.263, "O109": 2.293}}, {"atom": "Hf8", "bonds_angstrom": {"O136": 1.914, "H263": 2.039, "O111": 2.089, "O261": 2.208, "O110": 2.268, "O227": 2.293, "O93": 2.334}}, {"atom": "Zr13", "bonds_angstrom": {"O91": 2.006, "O87": 2.038, "O72": 2.057, "O110": 2.058, "O112": 2.303, "H263": 2.32, "H262": 2.364, "O64": 2.399}}]}, "near_atoms_in_HSE06_angstrom": {"start": {"H263": [0.0, 0.0, 0.0], "H262": [0.01, -0.03, -0.82], "Zr4": [-1.85, 0.94, -0.09], "Hf8": [1.41, 1.62, 0.59], "O261": [2.32, -0.1, -0.69], "O248": [-2.01, -1.38, -0.56], "O208": [-1.35, 0.74, -2.07], "O110": [1.87, 0.03, 1.86], "O136": [-0.07, 2.65, -0.3], "O188": [0.63, -2.38, -1.11], "Zr13": [0.0, -0.52, 2.71], "O112": [0.75, -2.25, 1.49], "Zr2": [2.32, -1.84, 0.38], "O91": [-1.57, -1.65, 2.08], "Hf9": [-1.02, -3.07, 0.16], "O93": [0.82, 3.0, 2.08], "Si174": [3.39, 0.84, -1.46], "O227": [2.8, 2.31, -1.06], "O109": [-2.52, 2.45, 1.47], "O87": [-1.03, 0.97, 3.55], "Si170": [-3.35, -1.18, -1.48], "O113": [-3.56, 0.09, 1.58], "O200": [-3.83, 0.27, -0.92], "O143": [-2.71, 2.6, -1.39], "Si151": [-2.21, 1.88, -2.79], "O111": [3.2, 2.26, 1.54], "Hf19": [-1.09, 3.03, 3.06], "O72": [0.5, -2.04, 4.11], "O64": [1.7, 0.26, 4.44], "O114": [-1.2, 4.59, 1.75], "Hf10": [-3.48, 3.9, -0.01], "O60": [-2.07, -1.26, 4.76], "Zr5": [-4.6, -3.76, 0.24], "O95": [-3.79, 5.1, 2.0]}, "top, those over 0.1 Å from the start": {}, "end, those over 0.1 Å from the start": {"H263": [-0.4, 1.3, 1.28], "H262": [-0.08, -0.35, 0.37], "Zr4": [-1.97, 0.36, 0.32], "Hf8": [1.35, 1.76, 0.35], "O261": [2.23, 0.06, -0.76], "O248": [-2.06, -1.61, -0.67], "O208": [-1.13, 0.83, -1.48], "O136": [0.45, 3.16, -0.59], "O188": [0.68, -2.32, -1.25], "Zr13": [0.08, -0.45, 2.73], "O112": [0.58, -2.32, 1.48], "Zr2": [2.11, -1.67, 0.34], "O91": [-1.7, -1.04, 2.01], "Hf9": [-0.96, -3.25, -0.1], "O93": [0.66, 3.25, 2.0], "O227": [2.94, 2.38, -1.18], "O109": [-2.56, 2.2, 1.55], "O87": [-0.96, 1.06, 3.63], "Si170": [-3.46, -1.4, -1.49], "O113": [-3.81, 0.04, 1.56], "O200": [-3.84, 0.08, -0.91], "O143": [-2.77, 2.68, -1.53], "Si151": [-1.95, 1.73, -2.55], "O111": [3.03, 2.34, 1.44], "Hf19": [-1.18, 3.05, 3.0], "O72": [0.43, -1.97, 4.06], "O114": [-1.65, 4.5, 1.53], "Hf10": [-3.34, 3.85, -0.12], "Zr5": [-4.57, -3.96, 0.44], "O95": [-3.97, 5.62, 1.98]}}, "run_times": ["r²SCAN relaxation in our DFT code (261 atoms): 148 s on 16 vCPUs (AMD EPYC).", "r²SCAN single point with a search for lower states in our DFT code, 4 runs (260 to 262 atoms): 239 to 954 s each on 16 vCPUs (AMD EPYC, Intel Xeon).", "sketches of the reaction's routes from a model of springs: 4 s on 2 vCPUs (AMD EPYC).", "searches for saddles and their ends with a learned potential, and not DFT (262 atoms): 13 s on one shared H100.", "search of the reaction's routes with the learned potential PET-MAD (262 atoms): 990 s on 16 vCPUs (Intel Xeon).", "r²SCAN single point in our DFT code, 2 runs (262 atoms): 106 to 135 s each on 16 vCPUs (AMD EPYC 9755, Intel Xeon).", "r²SCAN relaxation of a reaction's end in our DFT code, 7 runs (260 to 262 atoms): 208 to 2,531 s each on 16 vCPUs (AMD EPYC, Intel Xeon).", "r²SCAN elastic band in our DFT code, 2 runs (262 atoms): 1,525 to 1,780 s each on 16 vCPUs (AMD EPYC, Intel Xeon).", "HSE06 relaxation in our DFT code (261 atoms): 552 s on 16 vCPUs (AMD EPYC).", "HSE06 single point with a search for lower states in our DFT code (261 atoms): 51 s on one H200.", "HSE06 relaxation of a reaction's end in our DFT code, 2 runs (262 atoms): 1,039 to 1,879 s each on 16 vCPUs (AMD EPYC, AMD EPYC 9755).", "HSE06 relaxation of a reaction's end in our DFT code, 2 runs (260 to 262 atoms): 24 to 33 s each on one H100.", "HSE06 elastic band in our DFT code (262 atoms): 94 s on one H100.", "HSE06 single point with a search for lower states in our DFT code, 3 runs (260 to 262 atoms): 54 to 60 s each on one H100.", "HISS single point with a search for lower states in our DFT code, 4 runs (260 to 262 atoms): 72 to 81 s each on one H100.", "RPBE single point with a search for lower states in our DFT code, 4 runs (260 to 262 atoms): 141 to 422 s each on 16 vCPUs (AMD EPYC).", "r²SCAN+rVV10 single point with a search for lower states in our DFT code, 4 runs (260 to 262 atoms): 247 to 700 s each on 16 vCPUs (Intel Xeon, Intel Xeon 6975P-C).", "r²SCAN displacements of hydrogen in our DFT code, 2 runs (262 atoms): 419 to 2,003 s each on 16 vCPUs (AMD EPYC, Intel Xeon)."]}